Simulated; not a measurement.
{"formula": "MgCo4P2", "space_group": "P4_2/mnm", "property": "magnetic moments under pressure", "method": {"name": "r²SCAN, from cells of slightly less and more volume with the shape and atoms relaxed, at 0 K", "program": "dft", "known_error": "In our tests of r²SCAN on three strongly magnetic metals, the net moment's fall with pressure was within 12% of the measured one in two of them, but three times too small in YFe₂, and in 29 crystals whose d ln m/d ln V was 1 or more, another meta-GGA found no magnetic order in half, and typically differed by a factor of two in the rest."}, "notes": ["The remaining notes are on the crystal's structure and ground state.", "r²SCAN puts the magnetic metals Cr, Fe and Co too low in energy beside many of their compounds, so one that has been made can seem unstable, most of all where that element is among its competing phases.", "r²SCAN can give a metal moments that are too large, or that the real one lacks, and can choose the wrong order."], "values": {"log_moment_slope_with_log_volume": 4.24, "hydrostatic_bulk_modulus_GPa": 176}, "structure": {"cell": {"a": 6.858, "c": 3.492}, "sites": [["Mg", "2a", 0, 0, 0], ["Co", "8i", 0.1664, 0.5735, 0], ["P", "4f", 0.2682, 0.2682, 0]], "relaxed_in": "r²SCAN", "starting_structure": "a calculated one from the Alexandria database"}, "ground_state": {"method": "r²SCAN", "program": "dft", "energy_above_hull_meV_per_atom": 94, "magnetic_order": "antiferromagnetic"}, "notes_on_the_results": {"notes": ["With 2% less and more volume (steps of 0.02 in ln V), and the shape and atoms relaxed, in the same magnetic order, the pressure changes by +3.72 and −3.32 GPa, which is a bulk modulus of 176 GPa. Each 1% of volume changes a by 0.32% and c by 0.35%.", "The integral of the spin density's size, which is 0.53 μB per atom, changes by −8.18% when squeezed and by +8.78% when stretched, so d ln m/d ln V is 4.24."]}, "run_times": {"this_property": ["r²SCAN relaxation in a fixed cell, 5 runs (14 atoms, 500 k-points, spin-polarised): from 28 s (1 step) to 53 s (4 steps) on 16 vCPUs (Intel Xeon), summing to 3.1 min."]}}